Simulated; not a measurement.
{"formula": "Cs3RbSc2Br9", "space_group": "P-3m1", "property": "relaxed structure and formation energy", "method": {"name": "r²SCAN+rVV10", "program": "dft"}, "notes": ["A learned potential took the relaxation's first steps, and DFT finished it. No distortion of lower symmetry was looked for, except any that an order of spins or orbitals brings, so the crystal may be unstable against one.", "The hull is built from a list of measured and predicted phases of these elements, in the same method. Most of those were relaxed by a learned potential and then loosely by DFT, which in a few left the potential's cell as it was.", "In our tests the cohesive energies of 22 transition metals missed by 0.4 eV per atom on average, and a compound carries its elements' errors in proportion.", "A label such as Cs1 counts that element's sites, in the structure's order.", "The formation energy is relative to bcc Cs, bcc Rb, hcp Sc (ferromagnetic in r²SCAN+rVV10, unlike the real metal; the moments lower that metal by about 40 meV per Sc atom) and solid Br₂.", "Our list of phases has no other structure of this formula, so none was compared.", "Without a U, r²SCAN+rVV10 can turn an insulating oxide or halide with moments into a metal.", "r²SCAN+rVV10 can give a metal moments that are too large, or that the real one lacks, and can choose the wrong order."], "caution": "Some of these results are doubtful; see the notes after them.", "structure": {"cell": {"a": 7.787, "c": 10.623}, "sites": [["Cs", "1a", 0, 0, 0], ["Cs", "2d", "1/3", "2/3", 0.288], ["Rb", "1b", 0, 0, 0.5], ["Sc", "2d", "1/3", "2/3", 0.8494], ["Br", "3e", 0.5, 0, 0], ["Br", "6i", 0.1714, 0.8286, 0.7129]], "relaxed_in": "r²SCAN+rVV10", "before_relaxation": {"source": "a calculated one from the Alexandria database", "space_group": "P-3m1", "cell": {"a": 7.922, "c": 10.911}, "sites": [["Cs", "1a", 0, 0, 0], ["Cs", "2d", "1/3", "2/3", 0.2809], ["Rb", "1b", 0, 0, 0.5], ["Sc", "2d", "1/3", "2/3", 0.8498], ["Br", "3e", 0.5, 0, 0], ["Br", "6i", 0.173, 0.827, 0.7154]]}}, "values": {"formation_energy_eV_per_atom": -1.97, "energy_above_hull_meV_per_atom": 51, "cohesive_energy_eV_per_atom": 3.63, "band_gap_eV": 0.0, "states_at_fermi_level_per_eV_per_atom": 0.22, "unenhanced_sommerfeld_coefficient_mJ_per_K2_per_mol_of_atoms": 0.53, "density_g_per_cm3": 3.85, "volume_Å3_per_atom": 37.19, "magnetic_order": "ferromagnetic", "kind_of_order_is_decided_in_this_method": false, "net_moment_μB_per_formula_unit": 1.0, "dimensions_of_bonding": 3, "is_polar": false, "nearest_neighbours_Å": {"Sc–Br": 2.62, "Rb–Br": 3.23, "Cs–Br": 3.8}, "neighbours": {"Cs1": "12 Br (6 at 3.83 and 6 at 3.89 Å) [CsBr₁₂ cuboctahedron]", "Cs2": "9 Br (3 at 3.80 and 6 at 3.89 Å)", "Rb": "6 Br at 3.23 Å [RbBr₆ octahedron, angles 76 to 104°]", "Sc": "6 Br (3 at 2.62 and 3 at 2.76 Å) [ScBr₆ octahedron]", "Br1": "2 Sc at 2.76 Å (180° apart) and 4 Cs (2 at 3.80 and 2 at 3.89 Å)", "Br2": "1 Sc at 2.62 Å, 1 Rb at 3.23 Å and 3 Cs (1 at 3.83 and 2 at 3.89 Å)"}, "lowest_mixture_of_other_formulas": [{"formula": "Cs3Sc2Br9", "space_group": "P6_3/mmc", "share_of_atoms": 0.467, "formation_energy_eV_per_atom": -2.08, "structure_is_from": "the Materials Project"}, {"formula": "CsScBr3", "space_group": "P6_3/mmc", "share_of_atoms": 0.333, "formation_energy_eV_per_atom": -1.946, "structure_is_from": "the Materials Project"}, {"formula": "RbBr", "space_group": "Pm-3m", "share_of_atoms": 0.133, "formation_energy_eV_per_atom": -1.985, "structure_is_from": "the Materials Project"}, {"formula": "CsBr", "space_group": "Pm-3m", "share_of_atoms": 0.067, "formation_energy_eV_per_atom": -2.06, "structure_is_from": "the Materials Project"}], "energy_above_that_mixture_meV_per_atom": 51}, "notes_on_the_results": {"notes": ["The states at the Fermi level are averaged over about 0.1 eV. Its bands overlap so little that this average may be what gives it most of them, so they and the Sommerfeld coefficient are only rough.", "Through its 6 Br, Sc shares corners with 3 Sc (Sc–Br–Sc 180°). That count leaves out Cs and Rb.", "The RbBr in the mixture lies 3 meV per atom below its usual form, which is in space group Fm-3m (COD 9009737).", "The magnetic order is undecided, since the lowest states are too close to rank with confidence.", "The Sc ions lie on a symmetry axis and, by a rough count from the net moment, may have their d level partly filled, and no run started from a Jahn–Teller distortion that alternates from ion to ion. So r²SCAN+rVV10 could have missed a gap that needs such a distortion, or an order of the orbitals or charges.", "It has no gap, as the valence and conduction bands overlap, by at least 0.03 eV."], "on_the_method": {"known_error": "On compounds with a large volume per atom in our tests, it missed measured formation enthalpies by 0.06 eV per atom and volumes by 1.7% on average. Its competing phases and elements may have used any of our builds. Put on one zero, their energies agreed within 0.13 meV per atom in nine of ten, but about one magnetic run in fifty ended in another state."}}, "run_times": {"relaxation_and_ground_state": ["The learned potential PET-MAD, first guess at the structure, which DFT may not use (15 atoms): 20 s on 4 vCPUs (AMD EPYC).", "r²SCAN+rVV10 single point, 3 runs (15 atoms): from 9 s (36 k-points, light settings) to 18 s (36 k-points, spin-polarised, light settings) on 4 vCPUs (Intel Xeon), summing to 43 s.", "r²SCAN+rVV10 single point, 7 runs (spin-polarised, light settings): from 16 s (15 atoms, 4×4×4 k-mesh) to 42 s (30 atoms, 32 k-points) on 16 vCPUs (Intel Xeon), summing to 2.9 min.", "r²SCAN+rVV10 relaxation, 4 runs (spin-polarised): from 34 s (15 atoms, 240 k-points, 2 steps) to 65 s (30 atoms, 144 k-points, 2 steps) on 16 vCPUs (Intel Xeon), summing to 3.1 min.", "r²SCAN+rVV10 single point (15 atoms, 36 k-points, spin-polarised, light settings): 4.1 min on 4 vCPUs (Intel Xeon).", "r²SCAN+rVV10 single point with band energies, 3 runs (15 atoms, 288 k-points, spin-polarised): from 23 s (bands at 25 k-points) to 65 s (bands at 19 k-points) on 16 vCPUs, summing to 2.4 min.", "Together these used 2.6 vCPU-hours."]}}